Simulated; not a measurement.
{"formula": "BiSnF5", "space_group": "C2/c", "property": "elastic stiffness", "method": {"name": "r²SCAN, from the stresses under small strains with the atoms relaxed, at 0 K", "program": "dft", "known_error": "In our tests of r²SCAN on semiconductors and insulators without moments, the bulk modulus was typically 6% from the measured one (167 crystals), and the shear modulus 4%, mostly too high (57)."}, "notes": ["The values leave out spin–orbit coupling.", "The remaining notes are on the crystal's structure and ground state.", "Without spin–orbit coupling, the gap in r²SCAN of a compound of Pb, Bi or Po can be far wider than the real one, as it is in PbTe and Bi₂Te₃.", "With spin–orbit coupling a gap in r²SCAN is usually too narrow, so it needn't be nearer the real one than the gap without."], "caution": "Some of these results are doubtful; see the notes after them.", "values": {"bulk_modulus_GPa": null, "shear_modulus_GPa": null, "young_modulus_GPa": null, "poisson_ratio": null, "elastically_stable": null, "elastic_constants_GPa": null, "density_g_per_cm3": 5.01}, "structure": {"cell": {"a": 9.002, "b": 7.538, "c": 8.737, "beta": 109.06}, "sites": [["Bi", "4a", 0, 0, 0], ["Sn", "4e", 0, 0.4839, 0.25], ["F", "4e", 0, 0.9211, 0.25], ["F", "8f", 0.0535, 0.2822, 0.108], ["F", "8f", 0.256, 0.07, 0.5847]], "relaxed_in": "r²SCAN", "starting_structure": "a calculated one from the Alexandria database"}, "ground_state": {"method": "r²SCAN", "program": "dft", "energy_above_hull_meV_per_atom": 93, "magnetic_order": "none"}, "notes_on_the_results": {"notes": ["A strain of about 1% moves atoms by up to 0.31 Å, too far for the stresses to be taken as linear in it, so there are no reliable elastic constants. The crystal is very soft along that motion, or unstable. Atoms of the site F1, counting that element's sites in the structure's order, move furthest, one of them roughly along [201], under the strain ε₂ = −1%, ε₄ = +1.5% (x along a and y in the plane of a and b).", "A linear fit to the stresses all the same gives, in GPa, C₁₁ = 32.6, C₁₂ = 2.5, C₁₃ = 15.9, C₂₂ = 30.8, C₂₃ = 16.5, C₃₃ = 71.1, C₄₄ = 2.0, C₅₅ = 26.0, C₆₆ = 2.2, C₁₅ = 20.7, C₂₅ = −7.4, C₃₅ = −9.8, C₄₆ = −4.9 (atoms relaxed under strains of about 1%, x along a and y in the plane of a and b). By those the crystal would be mechanically unstable, but such a fit can't show that it is. These numbers may be far off, and don't count as results."]}, "run_times": {"this_property": ["r²SCAN relaxation in a fixed cell for the elastic constants, 8 runs (14 atoms, 75 k-points): from 13 s (5 steps) to 34 s (8 steps) on 16 vCPUs (AMD EPYC), summing to 3.0 min."]}}